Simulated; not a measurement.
{"formula": "La2Pd4Ge3Si", "space_group": "P-4m2", "property": "optical response and colour of a metal", "method": {"name": "r²SCAN", "program": "dft", "known_error": "In our tests on 21 metals, its reflectance near 633 nm missed the measured one by 4 percentage points in the median, but by 19 to 28 in copper, TiN and AuAl₂, and in an earlier test by 38 in VN."}, "notes": ["The spectrum is that of independent particles, without local fields or spin–orbit coupling. The free electrons' damping isn't calculated, but taken as 0.1 eV. The transitions between bands are smeared by 0.1 eV, and their lifetimes, which would smooth peaks and dips, are left out.", "A reflectance is a flat surface's at normal incidence, and the colour is that of its mirror reflection in daylight. They and ε are means over polarisations. The film is free-standing and has that mean ε, and the sunlight is AM1.5G. The sphere is far smaller than the wavelength, and a value for a range is a mean over photon energy. The dip is the lowest clear local minimum from 390 to 750 nm, and its place is only rough.", "r²SCAN misplaces the f levels of La, so the transitions from or to them are unreliable.", "The lowest plasmon is taken as the first energy at which ε₁ rises through zero with an ε₂ under 2, or under 5 if that zero is sharp. The strongest peak of energy loss can lie far higher. Over 8 eV ε₁ often grazes zero, so the plasmon can be many eV wide, and another zero could have counted. Its energy hasn't been tested against measurement."], "values": {"unscreened_plasma_energy_of_free_electrons_eV": 4.59, "least_unscreened_plasma_energy_over_polarisations_eV": 3.15, "polarisation_of_plasmon_and_onset": "across c", "lowest_plasmon_eV": 12.81, "interband_onset_eV": null, "reflectance_percent": {"450 nm": 42, "550 nm": 47, "633 nm": 53, "650 nm": 55}, "permittivity_at_633_nm": {"ε1": -3.6, "ε2": 11}, "dip_in_reflectance": {"wavelength_nm": 400, "reflectance_percent": 33}, "interband_ε2": {"0.5 eV": 67, "0.75 eV": 41, "1 eV": 27, "1.25 eV": 21, "1.5 eV": 17, "2 eV": 11, "3 eV": 6.9, "5 eV": 7.5}, "plasmonic_quality_−ε1/ε2_at_633_nm": 0.32, "colour_CIELAB": {"L*": 75, "a*": 0, "b*": 7, "C*": 7}, "sunlight_absorbed_by_an_opaque_piece_percent": 41, "daylight_through_a_10_nm_film_percent": 36, "width_of_hyperbolic_range_eV": 0.0, "absorption_of_a_small_sphere_in_water_um2_per_um3": {"400 to 700 nm": 25, "700 to 1350 nm": 6.7}, "mean_interband_ε2_from_800_to_2500_nm": 33}, "structure": {"cell": {"a": 4.378, "c": 10.016}, "sites": [["La", "2g", 0, 0.5, 0.2548], ["Pd", "1a", 0, 0, 0], ["Pd", "1b", 0.5, 0.5, 0], ["Pd", "2g", 0, 0.5, 0.6179], ["Ge", "1c", 0.5, 0.5, 0.5], ["Ge", "2g", 0, 0.5, 0.8701], ["Si", "1d", 0, 0, 0.5]], "relaxed_in": "r²SCAN", "starting_structure": "a calculated one from the Alexandria database"}, "ground_state": {"method": "r²SCAN", "program": "dft", "energy_above_hull_meV_per_atom": 15, "magnetic_order": "none"}, "notes_on_the_results": {"notes": ["The free electrons' plasma energy is 4.59 eV (5.2 across c and 3.2 along c). The plasmon is given for light polarised across c, where the crystal conducts best. That polarisation's ε₁ first rises through zero at 2.99 eV, but with an ε₂ of 6.9 that is too damped to count as a plasmon. The lowest zero that is sharp, or has little loss, is the plasmon at 12.81 eV.", "Up to 8 eV, the mean ε₂ of the transitions between bands has a local peak of 10 at 4.0 eV. For light polarised across c, the ε₂ of the transitions between bands is already over 1 at 0.3 eV, the lowest energy that is looked at, so no onset is given. A clear window, in which it stays under 1 just above the plasmon, is looked for only where the plasmon lies under 5 eV.", "At 633 nm, depending on the polarisation, it reflects 51% across c and 57% along c, a contrast of 6 points.", "Between 0.5 and 5 eV, a small sphere of it in water absorbs with its most prominent peak at 2.85 eV, where its cross-section for each volume is 34 μm² per μm³ and ε is −1.4 + 7.4i for the polarisation that absorbs most. By 5 eV that cross-section has risen further, to 55. The sphere's plasmon needs ε₁ near −3.5 and a small ε₂.", "From 5.32 eV to 6.04 eV, ε₁ is negative for one polarisation and positive for another, and that is the widest of several such stretches. But to count as hyperbolic it has to be larger in size than ε₂ in both, and no such range is 0.05 eV wide. Within that stretch it comes nearest at 5.86 eV, where ε is 0.87 + 7.2i across c and −0.83 + 7.1i along c."]}, "run_times": {"this_property": ["r²SCAN single point with independent-particle optics (10 atoms, 294 k-points, 147-point k-mesh for the optics, 173 bands, k·p interpolation between the k-points): 2.1 min on 4 vCPUs (AMD EPYC)."]}}